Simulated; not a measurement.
{"formula": "Rb2NaHoF6", "space_group": "I4/m", "property": "point defect", "of": {"defect": "F vacancy", "site": ["F", "4e", 0, 0, 0.2569]}, "method": {"name": "DD-RSH-CAM supercell at one k-point, with the atoms held where r²SCAN left them after a search in PBEsol, and corrected for its size", "program": "VASP 6.6.1, with our DFT code for the band gap and the permittivities, and pydefect 0.10.1 for the correction", "known_error": "Seven anion vacancies' levels were 0.2 eV from measured ones on average."}, "notes": ["In our tests on seven alkali halides, DD-RSH-CAM's gap was within 0.45 eV of the measured one in five, and 0.8 and 1.3 eV too wide in the two fluorides. So this gap may be too wide, and levels may lie nearer one edge or both than is given.", "The remaining notes are on the crystal's structure and ground state.", "Ho is calculated as trivalent, with its 4f electrons held in the core, so their moment and levels are left out. Its PAW file is pslibrary's, regenerated with an added f projector that was set by agreement with VASP.", "The gap in r²SCAN is usually too narrow, but the 4f levels that are left out, above all Pr's and Tb's, can really lie inside a wide gap, and make the real one narrower still."], "values": {"host_band_gap_eV": 13.21, "stable_charges": [1, 0, -1], "transition_levels": [{"charges": "+1/0", "above_valence_band_eV": 10.28, "below_conduction_band_eV": 2.93}, {"charges": "0/-1", "above_valence_band_eV": 11.68, "below_conduction_band_eV": 1.53}]}, "structure": {"cell": {"a": 6.21, "c": 8.842}, "sites": [["Rb", "4d", 0, 0.5, 0.25], ["Na", "2a", 0, 0, 0], ["Ho", "2b", 0, 0, 0.5], ["F", "4e", 0, 0, 0.2569], ["F", "8h", 0.2311, 0.2824, 0]], "relaxed_in": "r²SCAN", "starting_structure": "a calculated one from the Materials Project"}, "ground_state": {"method": "r²SCAN", "program": "our DFT code", "energy_above_hull_meV_per_atom": 0, "magnetic_order_without_4f_moments": "none"}, "notes_on_the_results": {"notes": ["Charges from +1 to −1 were calculated, in a supercell of 60 atoms whose images lie 10.8 Å apart. There, at one mean-value k-point, away from Γ, VASP relaxed eight defect structures with PBEsol, and then, with r²SCAN, the best at each charge that the defect held. A relaxation stops, often at its first step in the second functional, once it is predicted to gain under 4 meV more in the first or 8 meV in the second, and that gain is counted. One that runs out of steps may have up to 50 meV left. The size correction (after Kumagai and Oba) uses a static permittivity of 8.1 to 9.1 by axis. Of two sites it is on the one that is lowest at a charge of +1, by 0.05 eV in PBEsol. Its other charges were started only there, and on another site its levels may differ.", "VASP then ran DD-RSH-CAM on three of the defect's structures and on the perfect cell, with the atoms held. Those are the states that were stable in r²SCAN or might become so, and the hybrid hasn't tested any other charge. The valence-band top is the perfect cell's highest level, moved by r²SCAN's step from its k-point to the true top, and the gap of 13.2 eV is DD-RSH-CAM's by our DFT code. The 4f electrons of Ho are held in the core, so any band edge, level or trapping that they would bring is left out. DD-RSH-CAM's share of exact exchange falls from 100% at short range to 48% at long range, which is the inverse of the crystal's electronic permittivity, and is half way between at 0.3 Å.", "As the Fermi level rises through the gap, the defect's charge goes from +1 to 0, then −1. (+1/0) lies 10.28 eV above the valence-band top and 2.93 eV below the conduction-band bottom. (0/−1) lies 11.68 eV above the valence-band top and 1.53 eV below the conduction-band bottom.", "Counting from the valence-band top, the study from r²SCAN's energies, in HSE06's gap of 8.9 eV, has (+1/0) at 7.03 eV; (0/−1) at 8.52 eV. That puts (+1/0) 1.86 eV and (0/−1) 0.37 eV below HSE06's conduction-band bottom.", "At a charge of +1, its nearest Ho (at first 2.15 Å away) moves about 0.15 Å outwards, and its nearest Na (at first 2.27 Å away) moves about 0.15 Å outwards. At a charge of 0, with one unpaired electron and 57% of the atoms' spin on one Ho, its nearest Ho (at first 2.15 Å away) moves by under 0.05 Å on average, and its nearest Na (at first 2.27 Å away) moves by under 0.05 Å on average. At a charge of −1, its nearest Ho (at first 2.15 Å away) moves about 0.1 Å inwards, and its nearest Na (at first 2.27 Å away) moves about 0.15 Å inwards."]}, "run_times": {"this_property": ["Our DFT code, r²SCAN DFPT permittivity and Born charges with their ground state (10 atoms, 4×4×4 k-mesh): 36 s on 16 vCPUs (AMD EPYC).", "Our DFT code, RPA@r²SCAN dielectric matrix at one q-point with its ground state (10 atoms, 4 k-points, 711 empty bands, 150 eV screening cutoff): 23 s on 16 vCPUs (Intel Xeon).", "Our DFT code, DD-RSH-CAM single point (10 atoms, 3×3×3 k-mesh): 15 s on 16 vCPUs (Intel Xeon).", "Our DFT code, DD-RSH-CAM's screened stand-in single point with band energies (10 atoms, 3×3×3 k-mesh, bands at 3 k-points): 27 s on 16 vCPUs (Intel Xeon).", "Our DFT code, r²SCAN single point (10 atoms, 4×4×4 k-mesh): 11 s on 4 vCPUs (Intel Xeon).", "Our DFT code, HSE06 single point with band energies (10 atoms, 3×3×3 k-mesh, bands at 3 k-points): 26 s on 16 vCPUs (Intel Xeon).", "Our DFT code, r²SCAN single point with band energies (10 atoms, 5×5×5 k-mesh, bands at 4 k-points): 11 s on 4 vCPUs (Intel Xeon).", "Our DFT code, r²SCAN DFPT Γ-point phonons, permittivity and Born charges with their ground state (10 atoms, 4×4×4 k-mesh): 1.8 min on 16 vCPUs (AMD EPYC).", "pydefect, finite-size charge corrections, 9 runs: 2 to 3 s each on 4 vCPUs, summing to 20 s.", "Its runs, timed or not, include those on the perfect crystal, and the semilocal search for the defect's structures."]}}